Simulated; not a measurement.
{"formula": "BaSr2CaPd", "space_group": "P4/mmm", "property": "orbital make-up of the electronic states", "method": {"name": "r²SCAN, with Löwdin's projections of the states", "program": "our DFT code", "known_error": "In our tests on 61 crystals, our DFT code and VASP agreed within 0.05 eV on a centre and 1 point on a share nine times in ten, but another choice of orbitals often changes a share by 10 to 60% of itself, and typically moves a centre by 0.1 eV, or by 0.3 for an early metal's d and 0.7 for a metal's p."}, "notes": ["Our DFT code projects the states on free atoms' orbitals, made orthogonal by Löwdin's method, and our own script averages over energy, so counts and shares are approximate.", "A shell's centre is the mean energy of the middle 80% of its filled states, over all its element's atoms, and its marks are the means around their 10% and 90% points. Its count includes its share of the bonds, so a formally empty shell has one too.", "Energies are from the Fermi level, and states are counted down to −12 eV, or −17 for Ba 5p. A shell may have gaps between its marks, so its centre is a mean and needn't be a level. Weight in a distant band can pull a mark far out, and the centre too.", "Densities of states are of both spins, and are converged to about 5%, except beside narrow peaks and in dips. Those at the Fermi level are averaged over about 0.1 eV, so beside a steep edge they take in its tail.", "The rest of the states lies in shells that aren't named, such as most elements' outer s, or in no orbital, as between the atoms. Most metals' empty p shells aren't projected on, so their neighbours' counts and shares take in part of that weight.", "The empty d shells of Ba, Sr and Ca are projected on for the shares, and not for the counts.", "The d shells of Ba, Sr and Ca are wide enough to take in part of the neighbours' states, so their weight at the Fermi level can be too high.", "These states are calculated without spin–orbit coupling, which would split Ba 5p.", "The remaining notes are on the crystal's structure and ground state.", "r²SCAN can give a metal moments that are too large, or that the real one lacks, and can choose the wrong order."], "structure": {"cell": {"a": 6.127, "c": 5.884}, "sites": [["Ba", "1a", 0, 0, 0], ["Sr", "2e", 0, 0.5, 0.5], ["Ca", "1c", 0.5, 0.5, 0], ["Pd", "1d", 0.5, 0.5, 0.5]], "relaxed_in": "r²SCAN", "starting_structure": "a calculated one from the Alexandria database"}, "values": {"filled_shells": {"Ba 5p": {"electrons_per_atom": 6.0, "centre_eV": -14.92, "lower_mark_eV": -15.0, "upper_mark_eV": -14.9}, "Pd 4d": {"electrons_per_atom": 9.7, "centre_eV": -2.88, "lower_mark_eV": -3.0, "upper_mark_eV": -2.7}}, "states_at_the_fermi_level_per_eV_per_atom": 0.65, "mean_states_per_eV_per_atom_in_ranges_from_the_fermi_level": {"−1.5 to 0 eV": 0.69, "−0.3 to 0 eV": 0.68, "0 to 0.3 eV": 0.65, "0 to 1.5 eV": 1.24}, "shares_at_the_fermi_level_percent": {"Sr 4d": 34, "Ba 5d": 28, "Ca 3d": 10, "Pd 4d": 2, "the rest": 26}, "states_at_the_fermi_level_per_eV_per_atom_of_its_element": {"Ba 5d": 0.9, "Sr 4d": 0.56, "Ca 3d": 0.33, "Pd 4d": 0.051}}, "ground_state": {"method": "r²SCAN", "program": "our DFT code", "energy_above_hull_meV_per_atom": 37, "magnetic_order": "ferromagnetic"}, "notes_on_the_results": {"notes": ["Within 1.5 eV of the Fermi level the density of states, per eV and atom and averaged over about 0.1 eV, is highest (1.75) at +0.95 eV. Within 1.5 eV of the Fermi level it is lowest (0.51) at −1.15 eV."]}, "run_times": {"this_property": ["Our DFT code, r²SCAN single point with density of states, 8 runs (5 atoms, 11×11×11 k-mesh for the density of states, spin-polarised): from 32 s (6×6×6 k-mesh) to 53 s (9×9×9 k-mesh) on 16 vCPUs (AMD EPYC), summing to 5.6 min.", "Of these, the runs added for the analysis of the shells (methods run: r²SCAN) used 44 vCPU-minutes.", "Of these, the runs added for the analysis of the Fermi level (methods run: r²SCAN) used 46 vCPU-minutes.", "A calculation may also rest on runs that weren't added for it."]}}